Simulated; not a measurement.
{"formula": "Zr3Ta2Ga3", "space_group": "P6_3/mcm", "property": "optical response and colour of a metal", "method": {"name": "r²SCAN", "program": "dft", "known_error": "In our tests on 21 metals, its reflectance near 633 nm missed the measured one by 4 percentage points in the median, but by 19 to 28 in copper, TiN and AuAl₂, and in an earlier test by 38 in VN."}, "notes": ["The spectrum is that of independent particles, without local fields or spin–orbit coupling. The free electrons' damping isn't calculated, but taken as 0.1 eV. The transitions between bands are smeared by 0.1 eV, and their lifetimes, which would smooth peaks and dips, are left out.", "A reflectance is a flat surface's at normal incidence, and the colour is that of its mirror reflection in daylight. They and ε are means over polarisations. The film is free-standing and has that mean ε, and the sunlight is AM1.5G. The sphere is far smaller than the wavelength, and a value for a range is a mean over photon energy.", "The lowest plasmon is taken as the first energy at which ε₁ rises through zero with an ε₂ under 2, or under 5 if that zero is sharp. The strongest peak of energy loss can lie far higher. Over 8 eV ε₁ often grazes zero, so the plasmon can be many eV wide, and another zero could have counted. Its energy hasn't been tested against measurement."], "values": {"unscreened_plasma_energy_of_free_electrons_eV": 2.6, "least_unscreened_plasma_energy_over_polarisations_eV": 2.29, "polarisation_of_plasmon_and_onset": "along c", "lowest_plasmon_eV": 17.61, "interband_onset_eV": null, "reflectance_percent": {"450 nm": 48, "550 nm": 56, "633 nm": 56, "650 nm": 55}, "permittivity_at_633_nm": {"ε1": 4.4, "ε2": 27}, "interband_ε2": {"0.5 eV": 35, "0.75 eV": 28, "1 eV": 28, "1.25 eV": 26, "1.5 eV": 26, "2 eV": 26, "3 eV": 13, "5 eV": 9.4}, "colour_CIELAB": {"L*": 79, "a*": -1, "b*": 7, "C*": 7}, "sunlight_absorbed_by_an_opaque_piece_percent": 46, "daylight_through_a_10_nm_film_percent": 20, "width_of_hyperbolic_range_eV": 0.0, "absorption_of_a_small_sphere_in_water_um2_per_um3": {"400 to 700 nm": 14, "700 to 1350 nm": 4.2}, "mean_interband_ε2_from_800_to_2500_nm": 28}, "structure": {"cell": {"a": 7.955, "c": 5.477}, "sites": [["Zr", "6g", 0.2491, 0, 0.25], ["Ta", "4d", "1/3", "2/3", 0], ["Ga", "6g", 0.6032, 0, 0.25]], "relaxed_in": "r²SCAN", "starting_structure": "a calculated one from the Open Quantum Materials Database"}, "ground_state": {"method": "r²SCAN", "program": "dft", "energy_above_hull_meV_per_atom": 3, "magnetic_order": "none"}, "notes_on_the_results": {"notes": ["The free electrons' plasma energy is 2.60 eV (2.3 across c and 3.1 along c). The plasmon is given for light polarised along c, where the crystal conducts best. That polarisation's ε₁ first rises through zero at 0.41 eV, but with an ε₂ of 58 that is too damped to count as a plasmon. The lowest zero that is sharp, or has little loss, is the plasmon at 17.61 eV.", "For light polarised along c, the ε₂ of the transitions between bands is already over 1 at 0.3 eV, the lowest energy that is looked at, so no onset is given. A clear window, in which it stays under 1 just above the plasmon, is looked for only where the plasmon lies under 5 eV.", "At 633 nm, depending on the polarisation, it reflects 53% across c and 60% along c, a contrast of 6 points by the unrounded values.", "The absorption of a small sphere of it in water has no strong, clear peak between 0.5 and 5 eV, but rises to 45 μm² per μm³ by 5 eV. The sphere's plasmon needs ε₁ near −3.5 and a small ε₂.", "From 6.24 eV to 7.26 eV, ε₁ is negative for one polarisation and positive for another, and that is the widest of several such stretches. But to count as hyperbolic it has to be larger in size than ε₂ in both, and no such range is 0.05 eV wide. Within that stretch it comes nearest at 6.53 eV, where ε is 1.5 + 8.3i across c and −1.9 + 10i along c."]}, "run_times": {"this_property": ["r²SCAN single point with independent-particle optics (16 atoms, 288 k-points, 239 bands, k·p interpolation between the k-points): 2.7 min on 4 vCPUs (AMD EPYC)."]}}